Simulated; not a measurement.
{"formula": "Gd4PtCd", "space_group": "F-43m", "property": "electric field gradients and quadrupole couplings", "method": {"name": "r²SCAN", "program": "dft", "known_error": "These runs use the DFT code's usual PAW data, as the ground state did."}, "notes": ["The gradients are for atoms at rest. Vzz is the tensor's principal value of largest size. A coupling is the size of eQVzz/h, for the isotope's tabulated quadrupole moment Q (Stone, IAEA, INDC(NDS)-0833, 2021). A site's number counts its element's sites in the structure's order.", "Spin–orbit coupling is left out, which can move the gradients at and beside Gd and Pt. In our tests it moved some heavy elements' by next to nothing, and Bi's in Bi₂Se₃ by over half.", "The gradient at Gd1, Gd2 and Gd3 is less sure than the known error says: in our tests on three metals, Gd's was 0.4 to 1.6 times the measured one.", "We haven't compared a gradient at Pt with measurement, so the known error doesn't cover it.", "The remaining notes are on the crystal's structure and ground state.", "r²SCAN can choose the wrong magnetic order in a metal."], "caution": "Some of these results are doubtful; see the notes after them.", "structure": {"cell": {"a": 13.822}, "sites": [["Gd", "16e", 0.1015, 0.1015, 0.1015], ["Gd", "24f", 0.3139, 0, 0], ["Gd", "24g", 0.5589, 0.25, 0.25], ["Pt", "16e", 0.893, 0.893, 0.893], ["Cd", "16e", 0.33, 0.33, 0.33]], "relaxed_in": "r²SCAN", "starting_structure": "a calculated one from the Open Quantum Materials Database"}, "values": {"sites": {"Gd1": {"Vzz_1e21_V_per_m2": -2.77, "asymmetry": 0.93, "isotope": "155Gd", "quadrupole_coupling_size_MHz": 85.1, "highest_NQR_line_MHz": 48.3}, "Gd2": {"Vzz_1e21_V_per_m2": 3.05, "asymmetry": 0.39, "isotope": "155Gd", "quadrupole_coupling_size_MHz": 93.7, "highest_NQR_line_MHz": 48.1}, "Gd3": {"Vzz_1e21_V_per_m2": -14.5, "asymmetry": 0.06, "isotope": "155Gd", "quadrupole_coupling_size_MHz": 446, "highest_NQR_line_MHz": 223}, "Pt": {"Vzz_1e21_V_per_m2": 36.4, "asymmetry": 0.24, "Vzz_axis": "along ⟨111⟩"}, "Cd": {"Vzz_1e21_V_per_m2": 3.13, "asymmetry": 0.0}}}, "ground_state": {"method": "r²SCAN", "program": "dft", "energy_above_hull_meV_per_atom": 3, "magnetic_order": "ferrimagnetic"}, "notes_on_the_results": {"notes": ["By Löwdin's projections in the DFT code, Pt's d orbitals hold 8.94 electrons, and dxy + dx²−y² − (dxz + dyz)/2 − dz² is −0.01, with z along the axis of Vzz. These counts move charge from anions to cations, so they compare only between sites with like neighbours, and to about 0.03 electron. A positive imbalance makes Vzz more positive, but uneven p orbitals, which aren't counted, often outweigh it.", "The gradient at Pt is what is left of large parts that cancel.", "At Gd1, Gd2, Gd3 and Cd, a coarser mesh of k-points may change the gradient by up to a quarter, or by 0.04 × 10²¹ V/m² where it is small.", "The gradients are those of the magnetic state, whose order, uneven filling of the orbitals or slight distortion can give a site a gradient or an asymmetry that the structure's symmetry forbids. Where it makes a site's atoms differ, the largest is given. Vzz runs from +30.0 to +36.4 at Pt, from −2.77 to −1.70 at Gd1, from +2.94 to +3.05 at Gd2, from −14.5 to −12.1 at Gd3 and from −2.12 to +3.13 at Cd. An NQR line leaves out the hyperfine field of that order, which would split it.", "Where the asymmetry is near 1, Vzz's sign and axis say little.", "The remaining notes are on the crystal's structure and ground state.", "In its magnetic order, a distortion strains the crystal by up to 0.7% and shifts atoms by up to 0.04 Å, which is averaged out in the structure that is given."]}, "run_times": {"this_property": ["r²SCAN single point with electric field gradients (24 atoms, 7×7×7 k-mesh, spin-polarised): 11 min on 16 vCPUs (Intel Xeon).", "r²SCAN single point with electric field gradients on a coarser k-mesh as a check (24 atoms, 5×5×5 k-mesh, spin-polarised): 2.3 min on 16 vCPUs (Intel Xeon).", "r²SCAN single point (24 atoms, 5×5×5 k-mesh, spin-polarised): 7.7 min on 16 vCPUs (Intel Xeon).", "Together these used 5.6 vCPU-hours."]}}